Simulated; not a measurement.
{"formula": "KPbPS4", "space_group": "Pnma", "property": "infrared spectrum", "method": {"name": "r²SCAN+rVV10, from the harmonic vibrations at Γ and the Born charges, with the response to a field in r²SCAN", "program": "dft", "known_error": "In our tests of r²SCAN on 200 measured infrared and Raman lines of 41 crystals, half of the frequencies were within 1.6% and nine in ten within 7%, soft ones worst, but no intensity was compared with a measurement."}, "notes": ["By symmetry, the optical modes are 13Ag + 8B1g + 13B2g + 8B3g, seen in Raman spectra alone; 12B1u + 7B2u + 12B3u, seen in infrared spectra alone; and 8Au, seen in neither.", "Only a few kinds of bond are examined in naming a mode's motion, so it may also stretch others.", "The lines are at their harmonic, transverse frequencies, and a negative one is imaginary. Stability away from Γ wasn't calculated. Intensities are areas, averaged over directions and for a mole of the formula as it's written. A relative one has the largest as 100, and is null where symmetry forbids the line. Brackets give the direction of the field that is absorbed. Only the main shares of the kinetic energy are given.", "The values leave out spin–orbit coupling.", "The remaining notes are on the crystal's structure and ground state.", "The gap in r²SCAN+rVV10 is typically 20 to 30% too narrow, by our tests.", "With spin–orbit coupling a gap in r²SCAN+rVV10 is usually too narrow, so it needn't be nearer the real one than the gap without."], "caution": "Some of these results are doubtful; see the notes after them.", "values": {"infrared_active_lines": 31, "strongest_line_cm-1": null, "as_calculated_for_the_unstable_structure": {"strongest_line_cm-1": 545, "its_intensity_km_per_mol": 462, "total_intensity_km_per_mol": 2194, "highest_polar_longitudinal_frequency_cm-1": 587, "lines": [{"frequency_cm-1": -32, "symmetry": "B2u (∥ b)", "relative_intensity": 25, "raman_active": false, "kinetic_energy": "S 57%, Pb 36%"}, {"frequency_cm-1": -30, "symmetry": "Au", "relative_intensity": null, "raman_active": false, "kinetic_energy": "Pb 54%, S 42%"}, {"frequency_cm-1": 11, "symmetry": "B3u (∥ a)", "relative_intensity": 0, "raman_active": false, "kinetic_energy": "Pb 53%, S 34%"}, {"frequency_cm-1": 28, "symmetry": "B1g", "relative_intensity": null, "raman_active": true, "kinetic_energy": "Pb 93%"}, {"frequency_cm-1": 30, "symmetry": "Au", "relative_intensity": null, "raman_active": false, "kinetic_energy": "S 48%, Pb 39%"}, {"frequency_cm-1": 30, "symmetry": "B3g", "relative_intensity": null, "raman_active": true, "kinetic_energy": "Pb 94%"}, {"frequency_cm-1": 42, "symmetry": "B2g", "relative_intensity": null, "raman_active": true, "kinetic_energy": "Pb 65%, S 19%"}, {"frequency_cm-1": 43, "symmetry": "B1u (∥ c)", "relative_intensity": 0, "raman_active": false, "kinetic_energy": "Pb 71%, S 21%"}, {"frequency_cm-1": 46, "symmetry": "Ag", "relative_intensity": null, "raman_active": true, "kinetic_energy": "Pb 58%, K 24%"}, {"frequency_cm-1": 49, "symmetry": "Ag", "relative_intensity": null, "raman_active": true, "kinetic_energy": "Pb 73%, K 21%"}, {"frequency_cm-1": 52, "symmetry": "B2g", "relative_intensity": null, "raman_active": true, "kinetic_energy": "Pb 83%"}, {"frequency_cm-1": 59, "symmetry": "B3g", "relative_intensity": null, "raman_active": true, "kinetic_energy": "S 47%, K 46%"}, {"frequency_cm-1": 60, "symmetry": "B1u (∥ c)", "relative_intensity": 0, "raman_active": false, "kinetic_energy": "K 79%, Pb 17%"}, {"frequency_cm-1": 62, "symmetry": "Ag", "relative_intensity": null, "raman_active": true, "kinetic_energy": "K 48%, Pb 45%"}, {"frequency_cm-1": 68, "symmetry": "B3u (∥ a)", "relative_intensity": 2, "raman_active": false, "kinetic_energy": "K 77%, Pb 18%"}, {"frequency_cm-1": 70, "symmetry": "B1g", "relative_intensity": null, "raman_active": true, "kinetic_energy": "S 67%, K 26%"}, {"frequency_cm-1": 71, "symmetry": "B2g", "relative_intensity": null, "raman_active": true, "kinetic_energy": "K 61%, Pb 31%"}, {"frequency_cm-1": 77, "symmetry": "B2u (∥ b)", "relative_intensity": 5, "raman_active": false, "kinetic_energy": "K 57%, S 35%"}, {"frequency_cm-1": 77, "symmetry": "Au", "relative_intensity": null, "raman_active": false, "kinetic_energy": "S 73%, K 27%", "motion": "turns PS₄ groups"}, {"frequency_cm-1": 89, "symmetry": "B2u (∥ b)", "relative_intensity": 2, "raman_active": false, "kinetic_energy": "S 88%", "motion": "turns PS₄ groups"}, {"frequency_cm-1": 93, "symmetry": "B2g", "relative_intensity": null, "raman_active": true, "kinetic_energy": "S 43%, K 39%"}, {"frequency_cm-1": 93, "symmetry": "Ag", "relative_intensity": null, "raman_active": true, "kinetic_energy": "K 48%, S 37%"}, {"frequency_cm-1": 95, "symmetry": "B1u (∥ c)", "relative_intensity": 59, "raman_active": false, "kinetic_energy": "S 45%, Pb 33%"}, {"frequency_cm-1": 95, "symmetry": "B3u (∥ a)", "relative_intensity": 0, "raman_active": false, "kinetic_energy": "S 41%, Pb 35%, K 15%"}, {"frequency_cm-1": 98, "symmetry": "B3g", "relative_intensity": null, "raman_active": true, "kinetic_energy": "S 61%, K 38%", "motion": "turns PS₄ groups"}, {"frequency_cm-1": 104, "symmetry": "Au", "relative_intensity": null, "raman_active": false, "kinetic_energy": "K 63%, S 36%"}, {"frequency_cm-1": 104, "symmetry": "B1g", "relative_intensity": null, "raman_active": true, "kinetic_energy": "K 58%, S 39%"}, {"frequency_cm-1": 105, "symmetry": "B3u (∥ a)", "relative_intensity": 7, "raman_active": false, "kinetic_energy": "Pb 40%, S 36%, P 16%"}, {"frequency_cm-1": 106, "symmetry": "Ag", "relative_intensity": null, "raman_active": true, "kinetic_energy": "S 68%"}, {"frequency_cm-1": 111, "symmetry": "B1g", "relative_intensity": null, "raman_active": true, "kinetic_energy": "S 73%", "motion": "shifts PS₄ groups"}, {"frequency_cm-1": 111, "symmetry": "B3g", "relative_intensity": null, "raman_active": true, "kinetic_energy": "S 78%"}, {"frequency_cm-1": 112, "symmetry": "B2g", "relative_intensity": null, "raman_active": true, "kinetic_energy": "S 64%, P 17%", "motion": "shifts PS₄ groups"}, {"frequency_cm-1": 116, "symmetry": "B1u (∥ c)", "relative_intensity": 13, "raman_active": false, "kinetic_energy": "K 88%"}, {"frequency_cm-1": 120, "symmetry": "Au", "relative_intensity": null, "raman_active": false, "kinetic_energy": "S 85%", "motion": "turns PS₄ groups"}, {"frequency_cm-1": 120, "symmetry": "B3u (∥ a)", "relative_intensity": 28, "raman_active": false, "kinetic_energy": "K 72%, S 24%"}, {"frequency_cm-1": 130, "symmetry": "B2u (∥ b)", "relative_intensity": 18, "raman_active": false, "kinetic_energy": "S 69%, K 22%"}, {"frequency_cm-1": 133, "symmetry": "B1u (∥ c)", "relative_intensity": 0, "raman_active": false, "kinetic_energy": "S 49%, P 26%, Pb 23%", "motion": "shifts PS₄ groups"}, {"frequency_cm-1": 135, "symmetry": "B1g", "relative_intensity": null, "raman_active": true, "kinetic_energy": "S 96%", "motion": "turns PS₄ groups"}, {"frequency_cm-1": 136, "symmetry": "Ag", "relative_intensity": null, "raman_active": true, "kinetic_energy": "S 45%, K 43%"}, {"frequency_cm-1": 139, "symmetry": "B2g", "relative_intensity": null, "raman_active": true, "kinetic_energy": "S 91%", "motion": "turns PS₄ groups"}, {"frequency_cm-1": 139, "symmetry": "B3g", "relative_intensity": null, "raman_active": true, "kinetic_energy": "S 87%", "motion": "turns PS₄ groups"}, {"frequency_cm-1": 140, "symmetry": "Ag", "relative_intensity": null, "raman_active": true, "kinetic_energy": "S 84%"}, {"frequency_cm-1": 150, "symmetry": "B2g", "relative_intensity": null, "raman_active": true, "kinetic_energy": "K 68%, S 22%"}, {"frequency_cm-1": 150, "symmetry": "B1u (∥ c)", "relative_intensity": 0, "raman_active": false, "kinetic_energy": "S 96%", "motion": "turns PS₄ groups"}, {"frequency_cm-1": 157, "symmetry": "B3u (∥ a)", "relative_intensity": 2, "raman_active": false, "kinetic_energy": "S 86%", "motion": "turns PS₄ groups"}, {"frequency_cm-1": 187, "symmetry": "B3g", "relative_intensity": null, "raman_active": true, "kinetic_energy": "S 100%", "motion": "bends PS₄ groups"}, {"frequency_cm-1": 189, "symmetry": "B1g", "relative_intensity": null, "raman_active": true, "kinetic_energy": "S 97%", "motion": "bends PS₄ groups"}, {"frequency_cm-1": 192, "symmetry": "B2u (∥ b)", "relative_intensity": 3, "raman_active": false, "kinetic_energy": "S 99%", "motion": "bends PS₄ groups"}, {"frequency_cm-1": 194, "symmetry": "Au", "relative_intensity": null, "raman_active": false, "kinetic_energy": "S 97%", "motion": "bends PS₄ groups"}, {"frequency_cm-1": 214, "symmetry": "B2g", "relative_intensity": null, "raman_active": true, "kinetic_energy": "S 99%", "motion": "bends PS₄ groups"}, {"frequency_cm-1": 214, "symmetry": "Ag", "relative_intensity": null, "raman_active": true, "kinetic_energy": "S 98%", "motion": "bends PS₄ groups"}, {"frequency_cm-1": 227, "symmetry": "B3u (∥ a)", "relative_intensity": 0, "raman_active": false, "kinetic_energy": "S 98%", "motion": "bends PS₄ groups"}, {"frequency_cm-1": 228, "symmetry": "B1u (∥ c)", "relative_intensity": 5, "raman_active": false, "kinetic_energy": "S 97%", "motion": "bends PS₄ groups"}, {"frequency_cm-1": 245, "symmetry": "B1g", "relative_intensity": null, "raman_active": true, "kinetic_energy": "S 83%, P 17%", "motion": "bends PS₄ groups"}, {"frequency_cm-1": 247, "symmetry": "B3g", "relative_intensity": null, "raman_active": true, "kinetic_energy": "S 83%, P 16%", "motion": "bends PS₄ groups"}, {"frequency_cm-1": 248, "symmetry": "Au", "relative_intensity": null, "raman_active": false, "kinetic_energy": "S 82%, P 18%", "motion": "bends PS₄ groups"}, {"frequency_cm-1": 249, "symmetry": "B2u (∥ b)", "relative_intensity": 8, "raman_active": false, "kinetic_energy": "S 82%, P 18%", "motion": "bends PS₄ groups"}, {"frequency_cm-1": 261, "symmetry": "B1u (∥ c)", "relative_intensity": 18, "raman_active": false, "kinetic_energy": "S 84%, P 16%", "motion": "bends PS₄ groups"}, {"frequency_cm-1": 261, "symmetry": "Ag", "relative_intensity": null, "raman_active": true, "kinetic_energy": "S 83%, P 16%", "motion": "bends PS₄ groups"}, {"frequency_cm-1": 262, "symmetry": "B3u (∥ a)", "relative_intensity": 1, "raman_active": false, "kinetic_energy": "S 84%, P 16%", "motion": "bends PS₄ groups"}, {"frequency_cm-1": 263, "symmetry": "B2g", "relative_intensity": null, "raman_active": true, "kinetic_energy": "S 83%, P 16%", "motion": "bends PS₄ groups"}, {"frequency_cm-1": 284, "symmetry": "B3u (∥ a)", "relative_intensity": 3, "raman_active": false, "kinetic_energy": "S 88%", "motion": "bends PS₄ groups"}, {"frequency_cm-1": 286, "symmetry": "Ag", "relative_intensity": null, "raman_active": true, "kinetic_energy": "S 89%", "motion": "bends PS₄ groups"}, {"frequency_cm-1": 286, "symmetry": "B2g", "relative_intensity": null, "raman_active": true, "kinetic_energy": "S 90%", "motion": "bends PS₄ groups"}, {"frequency_cm-1": 286, "symmetry": "B1u (∥ c)", "relative_intensity": 6, "raman_active": false, "kinetic_energy": "S 89%", "motion": "bends PS₄ groups"}, {"frequency_cm-1": 422, "symmetry": "B2g", "relative_intensity": null, "raman_active": true, "kinetic_energy": "S 99%", "motion": "stretches P–S symmetrically"}, {"frequency_cm-1": 423, "symmetry": "Ag", "relative_intensity": null, "raman_active": true, "kinetic_energy": "S 99%", "motion": "stretches P–S symmetrically"}, {"frequency_cm-1": 423, "symmetry": "B3u (∥ a)", "relative_intensity": 0, "raman_active": false, "kinetic_energy": "S 99%", "motion": "stretches P–S symmetrically"}, {"frequency_cm-1": 424, "symmetry": "B1u (∥ c)", "relative_intensity": 3, "raman_active": false, "kinetic_energy": "S 99%", "motion": "stretches P–S symmetrically"}, {"frequency_cm-1": 531, "symmetry": "Ag", "relative_intensity": null, "raman_active": true, "kinetic_energy": "P 61%, S 39%", "motion": "stretches P–S antisymmetrically"}, {"frequency_cm-1": 532, "symmetry": "B2g", "relative_intensity": null, "raman_active": true, "kinetic_energy": "P 61%, S 38%", "motion": "stretches P–S antisymmetrically"}, {"frequency_cm-1": 537, "symmetry": "B3u (∥ a)", "relative_intensity": 28, "raman_active": false, "kinetic_energy": "P 61%, S 38%", "motion": "stretches P–S antisymmetrically"}, {"frequency_cm-1": 541, "symmetry": "B1g", "relative_intensity": null, "raman_active": true, "kinetic_energy": "P 61%, S 39%", "motion": "stretches P–S antisymmetrically"}, {"frequency_cm-1": 542, "symmetry": "B3g", "relative_intensity": null, "raman_active": true, "kinetic_energy": "P 61%, S 39%", "motion": "stretches P–S antisymmetrically"}, {"frequency_cm-1": 543, "symmetry": "Au", "relative_intensity": null, "raman_active": false, "kinetic_energy": "P 62%, S 38%", "motion": "stretches P–S antisymmetrically"}, {"frequency_cm-1": 544, "symmetry": "B1u (∥ c)", "relative_intensity": 41, "raman_active": false, "kinetic_energy": "P 60%, S 39%", "motion": "stretches P–S antisymmetrically"}, {"frequency_cm-1": 545, "symmetry": "B2u (∥ b)", "relative_intensity": 100, "raman_active": false, "kinetic_energy": "P 62%, S 38%", "motion": "stretches P–S antisymmetrically"}, {"frequency_cm-1": 556, "symmetry": "Ag", "relative_intensity": null, "raman_active": true, "kinetic_energy": "P 64%, S 36%", "motion": "stretches P–S antisymmetrically"}, {"frequency_cm-1": 563, "symmetry": "B1u (∥ c)", "relative_intensity": 85, "raman_active": false, "kinetic_energy": "P 64%, S 36%", "motion": "stretches P–S antisymmetrically"}, {"frequency_cm-1": 569, "symmetry": "B2g", "relative_intensity": null, "raman_active": true, "kinetic_energy": "P 64%, S 36%", "motion": "stretches P–S antisymmetrically"}, {"frequency_cm-1": 573, "symmetry": "B3u (∥ a)", "relative_intensity": 11, "raman_active": false, "kinetic_energy": "P 64%, S 36%", "motion": "stretches P–S antisymmetrically"}]}}, "structure": {"cell": {"a": 16.575, "b": 6.608, "c": 6.529}, "sites": [["K", "4c", 0.2113, 0.25, -0.0198], ["Pb", "4c", 0.4779, 0.25, 0.7836], ["P", "4c", 0.4024, 0.25, 0.28], ["S", "4c", 0.0235, 0.25, 0.1483], ["S", "4c", 0.3309, 0.25, 0.5333], ["S", "8d", 0.1221, 0.5026, 0.6031]], "relaxed_in": "r²SCAN+rVV10", "starting_structure": "a measured one from the Crystallography Open Database"}, "ground_state": {"method": "r²SCAN+rVV10", "program": "dft", "energy_above_hull_meV_per_atom": 0, "magnetic_order": "none"}, "notes_on_the_results": {"notes": ["The second strongest line, at 563 cm⁻¹, is 85% as strong as the strongest, so a small error could make them change places. No line or strength counts as a value, since the structure is unstable.", "The Born charges, as means over directions and each element's atoms, are 1.37 for K, 3.28 for Pb, 2.41 for P and −1.77 for S. A line's dipole needn't follow from the mean Born charges, since their principal values run from 1.13 to 1.77 for K, from 2.23 to 4.27 for Pb, from 1.27 to 3.34 for P and from −2.54 to −0.84 for S.", "An imaginary frequency means that in r²SCAN+rVV10 the crystal would distort along that vibration. Moving the atoms along the vibration at 32i cm⁻¹ would lower the space group to Pna2_1."]}, "run_times": {"this_property": ["r²SCAN+rVV10 finite-difference Γ-point phonons with their ground state (28 atoms, 24 k-points): 3.8 min on 16 vCPUs (Intel Xeon).", "r²SCAN DFPT permittivity and Born charges with their ground state (28 atoms, 24 k-points, further k-points of its own for the field's response): 55 s on 16 vCPUs (AMD EPYC).", "Together these used 75 vCPU-minutes."]}}